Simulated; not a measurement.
{"formula": "K2TiF6", "space_group": "P6_3mc", "property": "Bader charges", "method": {"name": "r²SCAN, with Bader's analysis of the density", "program": "our DFT code", "known_error": "In our tests on over 100 crystals, our DFT code's and VASP's mean charges of an element differed by 0.01 e in the median, and by about 0.3 e at most, in perchlorates, where our DFT code's match a calculation with all the electrons."}, "notes": ["A Bader charge is not an oxidation state: in a salt it's usually smaller, and in an alloy it also counts how the atoms share the space.", "Our own script averages the atoms' charges, and gives any maximum of the density on a bond between two like atoms of a non-metal or metalloid to those atoms.", "The remaining notes are on the crystal's structure and ground state.", "The gap of a halide in r²SCAN is typically 25 to 35% too narrow, by our tests."], "structure": {"cell": {"a": 5.784, "c": 9.248}, "sites": [["K", "2a", 0, 0, 0], ["K", "2b", "1/3", "2/3", 0.2263], ["Ti", "2b", "1/3", "2/3", 0.8389], ["F", "6c", 0.1758, 0.8242, 0.731], ["F", "6c", 0.4837, 0.5163, 0.9595]], "relaxed_in": "r²SCAN", "starting_structure": "a calculated one from the Materials Cloud three-dimensional crystals database, as copied in the data set Massive Atomic Diversity"}, "values": {"mean_charges_e": {"K": 0.91, "Ti": 2.52, "F": -0.73}, "mean_basin_volumes_Å3": {"K": 18.7, "Ti": 6.4, "F": 15.0}}, "ground_state": {"method": "r²SCAN", "program": "our DFT code", "energy_above_hull_meV_per_atom": 11, "magnetic_order": "none"}, "notes_on_the_results": {"notes": ["The remaining notes are on the crystal's structure and ground state.", "The crystal lies 11 meV per atom above another structure of this formula, a measured one (COD 2310962) in space group P-3m1."]}, "run_times": {"this_property": ["Our DFT code, r²SCAN single point with Bader charges (18 atoms, 196 k-points): 27 s on 4 vCPUs (AMD EPYC)."]}}